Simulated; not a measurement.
{"formula": "LiHgVO4", "space_group": "P-42_1m", "property": "effective masses", "method": {"name": "r²SCAN+rVV10 without spin–orbit coupling or phonons, as the bare bands' conductivity masses, averaged over each edge's carriers at 300 K", "program": "The DFT code and BoltzTraP2 26.3.1", "known_error": "We have no test on bands as narrow as its holes', whose masses depend strongly on the functional, and whose real carriers often hop as small polarons, while in our tests the electrons' masses of 12 semiconductors were 8% off HSE06's."}, "notes": ["A carrier's mass is the harmonic mean over directions.", "The distance to the next band is the least at one k-point, among the states within 0.1 eV of the edge.", "Spin–orbit coupling on its heavy atoms can change the masses markedly.", "Values are capped at 50 mₑ. A heavier mass is only rough, and the interpolation's noise can make it far too light.", "Coordinates of k are in the reciprocal axes of the conventional cell.", "The remaining notes are on the crystal's structure and ground state.", "In a chromate or an alkali metal's vanadate, the gap in r²SCAN+rVV10 can be too wide, as four were by 15 to 23% in our tests."], "caution": "Some of these results are doubtful; see the notes after them.", "values": {"electron_mass_mₑ": 1.1, "electron_masses_by_direction_mₑ": {"in the ab plane": 0.72, "along c": "over 50"}, "electron_density_of_states_mass_mₑ": 2.2, "effective_density_of_conduction_states_at_300_K_per_cm3": 8e+19, "conduction_bottom_at": "Z", "distance_to_the_next_conduction_band_eV": 0.09, "hole_mass_mₑ": 4.1, "hole_masses_by_direction_mₑ": {"in the ab plane": 3.1, "along c": 10}, "hole_density_of_states_mass_mₑ": 9.2, "effective_density_of_valence_states_at_300_K_per_cm3": 7e+20, "valence_top_at": "near k = (0.37, 0, 0.5)", "distance_to_the_next_valence_band_eV": 0.0}, "structure": {"cell": {"a": 4.748, "c": 8.396}, "sites": [["Li", "2a", 0, 0, 0], ["Hg", "2c", 0, 0.5, 0.3478], ["V", "2c", 0, 0.5, 0.7658], ["O", "4e", 0.2055, 0.7055, 0.882], ["O", "4e", 0.2979, 0.7979, 0.362]], "relaxed_in": "r²SCAN+rVV10", "starting_structure": "a calculated one, made by putting other elements into a structure from the Materials Project or the Crystallography Open Database and relaxing it with the learned potential PET-OMat"}, "ground_state": {"method": "r²SCAN+rVV10", "program": "dft", "energy_above_hull_meV_per_atom": 15, "magnetic_order": "none"}, "notes_on_the_results": {"notes": ["Electrons, whose edge lies at Z: 0.72 mₑ in the ab plane and 290 along c, with a harmonic mean of 1.08. Their density-of-states mass, with all bands and valleys, is 2.17 mₑ. At the edge's own wavevector, the next band lies 0.09 eV higher. Among the states within 0.1 eV of the edge, that vertical distance is no smaller.", "With spin–orbit coupling the conduction bottom is at Γ, so the electrons' masses may differ from these."]}, "run_times": {"this_property": ["r²SCAN+rVV10 single point with band energies, 2 runs (14 atoms, 75 k-points): 17 s (bands at 2 k-points) and 30 s (bands at 40 k-points) on 4 vCPUs (Intel Xeon).", "r²SCAN+rVV10 single point with band energies, 5 runs (14 atoms, 75 k-points): from 12 s (bands at 64 k-points) to 32 s (bands at 320 k-points) on 16 vCPUs (Intel Xeon), summing to 97 s.", "BoltzTraP2, band interpolation and Boltzmann transport (14 atoms, 6 bands, 490 irreducible k-points): 14 s on 4 vCPUs (AMD EPYC).", "Together these used 30 vCPU-minutes."]}}